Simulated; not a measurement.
{"formula": "Ce2USe5", "space_group": "Pnma", "property": "magnetic ground state among collinear orders", "method": {"name": "r²SCAN+rVV10", "program": "dft", "known_error": "On compounds of Ce, Yb and the actinides in our tests, it told rightly whether a magnet has a net moment or is an antiferromagnet in 29 of 41, and gave moments to 30 of 43 that have no magnetic order. Its competing phases and elements may have used any of our builds. Put on one zero, their energies agreed within 0.13 meV per atom in nine of ten, but about one magnetic run in fifty ended in another state."}, "notes": ["The moments are spins alone, and a site's is that within a sphere whose radius is about 0.4 of its atom's shortest bond.", "A label such as Se1 counts that element's sites, in the structure's order.", "r²SCAN leaves the 4f electron of trivalent Ce at the Fermi level, which can make an insulator a metal. A partly filled 4f shell has several states in r²SCAN, and a calculation can end in one that is up to 0.1 eV per atom above the lowest.", "A partly filled 5f shell has several states in r²SCAN, and a calculation can end in one that is up to 0.1 eV per atom above the lowest, with another gap and another ranking of the magnetic orders.", "The moments on uranium are the spins alone, without the orbital moment, which opposes the spin and is usually as large or larger. The real moments on uranium, and their order, may be quite different, or they may vanish.", "r²SCAN puts the filled 5f levels of uranium too high and the empty ones too low, so the real gap may be much wider than r²SCAN's.", "The moment on Ce is the spin alone, without the orbital moment, which opposes the spin and is usually larger."], "caution": "Some of these results are doubtful; see the notes after them.", "values": {"magnetic_order": "ferromagnetic", "kind_of_order_is_decided_in_this_method": false, "net_moment_μB_per_formula_unit": 4.0, "magnetisation_T": 0.23, "site_moments_μB": {"Ce": 1.01, "U": 1.95, "Se1": -0.04, "Se2": -0.05, "Se3": -0.04, "Se4": -0.06}, "list_of_orders": [{"order": "spins opposed in none of the U–U pairs at 4.43 Å, all at 6.75 Å, none of the Ce–Ce pairs at 4.25 Å, all at 4.33 Å and all of the Ce–U pairs at 4.43 Å", "energy_meV_per_magnetic_atom": -28}, {"order": "spins opposed in none of the U–U pairs at 4.43 Å, none at 6.75 Å, half of the Ce–Ce pairs at 4.25 Å, half at 4.33 Å and 1/4 of the Ce–U pairs at 4.43 Å", "energy_meV_per_magnetic_atom": -25}, {"order": "spins opposed in none of the U–U pairs at 4.43 Å, none at 6.75 Å, all of the Ce–Ce pairs at 4.25 Å, none at 4.33 Å and half of the Ce–U pairs at 4.43 Å", "energy_meV_per_magnetic_atom": -24}, {"order": "spins opposed in all of the U–U pairs at 4.43 Å, half at 6.75 Å, none of the Ce–Ce pairs at 4.25 Å, half at 4.33 Å and half of the Ce–U pairs at 4.43 Å", "energy_meV_per_magnetic_atom": -24}, {"order": "Ce opposed to U (spins opposed in none of the U–U pairs at 4.43 Å, none at 6.75 Å, none of the Ce–Ce pairs at 4.25 Å, none at 4.33 Å and all of the Ce–U pairs at 4.43 Å)", "energy_meV_per_magnetic_atom": 0}]}, "structure": {"cell": {"a": 12.348, "b": 8.518, "c": 7.867}, "sites": [["Ce", "8d", 0.1772, -0.0008, 0.0243], ["U", "4c", 0.4893, 0.25, 0.0761], ["Se", "4c", 0.2152, 0.25, 0.3042], ["Se", "4c", 0.3139, 0.25, 0.8333], ["Se", "4c", 0.4985, 0.25, 0.4588], ["Se", "8d", 0.0934, 0.0441, 0.6654]], "relaxed_in": "r²SCAN+rVV10", "starting_structure": "a calculated one from the Materials Project"}, "ground_state": {"method": "r²SCAN+rVV10", "program": "dft", "energy_above_hull_meV_per_atom": 0}, "notes_on_the_results": {"notes": ["By their coarse meshes of k-points, the list's energies can be several meV off.", "The magnetic order is undecided, since the runs disagree on how the lowest states rank. One of them has a net moment of 2.0 μB per formula unit, and the values are for another.", "This is the lowest state found from 32 collinear starts. The list's distances and energies, per Ce or U atom, are from rougher runs with fewer k-points, on the structure relaxed from parallel spins. With the two compared states relaxed and with the full k-points, the best other state lies 18.2 meV per Ce or U atom higher. The list leaves out further states, from −23 up.", "The rougher runs and the final ones disagree by far more than their k-points explain, so they probably reached different fillings of the orbitals. So the differences from parallel spins in the list aren't couplings of the spins, and the order is in doubt.", "Its bands and formation energy have no values with spin–orbit coupling, since the further runs for that didn't find the crystal's gap again, even without the coupling.", "The sizes of their spin moments in μB with the coupling, and in brackets without it, are: Ce 1.00 (1.00), U 1.82 (1.91), net 3.87 (4.00) per formula unit."]}}